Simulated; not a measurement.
{"formula": "CsRb(SeH)2", "space_group": "I4/m", "property": "refractive index and optical absorption", "method": {"name": "r²SCAN+rVV10 by independent particles, moved to HSE06's gap, without excitons, local fields, phonons or spin–orbit coupling", "program": "dft", "known_error": "In our tests on 54 crystals with direct gaps over 1.2 eV, it missed the refractive index measured below the gap by 3% on average, while Abbe numbers were about a quarter too high, and absorption near the edge was often only half the measured."}, "notes": ["The onsets share the error of HSE06's gap. In our tests on 150 semiconductors to which it gave 1 to 4 eV, HSE06 missed the measured gap by 0.3 eV on average, and was up to about 1 eV too narrow in ionic ones.", "The remaining notes are on the crystal's structure and ground state.", "The gap in r²SCAN+rVV10 is typically 20 to 30% too narrow, by our tests."], "structure": {"cell": {"a": 8.267, "c": 9.203}, "sites": [["Cs", "4d", 0, 0.5, 0.25], ["Rb", "4e", 0, 0, 0.2431], ["H", "8h", 0.2504, 0.4216, 0], ["Se", "8h", 0.242, 0.7503, 0]], "relaxed_in": "r²SCAN+rVV10", "starting_structure": "a calculated one, made by putting other elements into a structure from the Materials Project or the Crystallography Open Database and relaxing it with the learned potential PET-OMat"}, "values": {"refractive_index_at_long_wavelengths": 1.93, "electronic_permittivity": 3.71, "refractive_index_at_589_nm": 2.0, "refractive_index_at_589_nm_by_polarisation": {"across c": 2.04, "along c": 1.91}, "birefringence_at_long_wavelengths": 0.106, "birefringence_at_589_nm": 0.126, "abbe_number": 19, "onset_of_direct_absorption_at_1_per_μm_eV": 4.16, "onset_above_band_gap_eV": 0.28, "onset_of_direct_absorption_at_10_per_μm_eV": 4.4, "direct_absorption_at_589_nm_per_μm": 0, "efficiency_of_an_ideal_solar_cell_0.5_μm_thick_by_direct_absorption_percent": 0.0}, "ground_state": {"method": "r²SCAN+rVV10", "program": "dft", "energy_above_hull_meV_per_atom": 7, "magnetic_order": "none"}, "notes_on_the_results": {"notes": ["Every transition is moved up by 0.47 eV, which makes the least direct gap 3.88 eV, as in HSE06. That is also its band gap.", "The transition across r²SCAN+rVV10's least direct gap, at Γ, is forbidden or nearly so: its Kane energy 2|p|²/m is under 0.01 eV. The first transition at that point whose mean Kane energy is 1 eV or more lies 0.26 eV higher.", "The polarisations' onsets lie close together: their spread, from where one reaches 1 per μm to where all do, is 0.04 eV.", "Up to 11 eV, the mean ε₂, smoothed by 0.1 eV, has peaks of 5.7 at 5.4 eV, 3.5 at 8.2 eV and 3.6 at 9.2 eV."]}, "run_times": {"this_property": ["HSE06 single point with band energies (12 atoms, 16 k-points, bands at 1 k-point): 15 s on 16 vCPUs (Intel Xeon).", "r²SCAN+rVV10 single point with independent-particle optics (12 atoms, 4×4×4 k-mesh, 109 bands, k·p interpolation between the k-points): 76 s on 4 vCPUs (Intel Xeon).", "r²SCAN+rVV10 single point with independent-particle optics (12 atoms, 4×4×4 k-mesh, 1 k-point for the optics, 25 empty bands): 37 s on 4 vCPUs (Intel Xeon).", "Together these used 12 vCPU-minutes."]}}